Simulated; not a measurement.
{"material": "amorphous Ge₃₅Ga₁₈Te₂₆Se₂₁", "nominal_atomic_percent": {"Ga": 18.0, "Ge": 35.0, "Se": 21.0, "Te": 26.0}, "how_its_cells_were_made": "A learned potential (a NEP) cooled 6 melts of about 100 atoms (starting temperature 1200 K) at 0.7 K/ps, under 0.3 GPa, and another, PET-MAD, annealed them. VASP, in r²SCAN+rVV10 without spin, then relaxed each glass's atoms and volume at 0 K. The melts were cooled under a load, which was chosen to bring six trial glasses near their measured densities. So fast a quench leaves more disorder than a real glass has, and the composition may really crystallise or unmix.", "cell": "Number 1 of 6. One cell's values scatter about the glass's.", "atoms_in_the_cell": {"Ga": 18, "Ge": 35, "Se": 21, "Te": 26}, "structure": {"method": "A learned potential's quench, last relaxed in r²SCAN+rVV10 by our DFT code.", "cubic_cell_side_angstrom": 14.088, "positions_angstrom": {"Ga": [[4.59, 2.69, 1.13], [3.54, 6.55, 6.9], [7.8, 7.25, 0.65], [13.49, 5.0, 9.37], [8.45, 11.41, 5.99], [10.82, 0.95, 9.86], [2.72, 3.24, 4.79], [12.09, 7.56, 6.97], [12.62, 10.92, 4.52], [8.99, 2.17, 1.42], [5.01, 10.03, 1.35], [11.24, 8.05, 10.67], [6.39, 3.92, 8.02], [11.64, 11.21, 8.36], [12.14, 0.31, 6.32], [6.3, 12.41, 8.12], [5.54, 6.09, 10.27], [11.47, 3.73, 6.57]], "Ge": [[2.58, 4.15, 0.84], [1.89, 0.07, 2.43], [11.12, 11.34, 12.48], [9.55, 12.13, 2.34], [2.97, 8.41, 11.16], [3.4, 0.6, 0.52], [10.79, 5.84, 0.99], [13.2, 6.15, 12.52], [12.56, 0.54, 13.91], [8.22, 5.62, 3.91], [10.13, 0.93, 13.68], [2.81, 6.58, 1.32], [6.77, 4.45, 5.56], [4.0, 7.32, 13.31], [3.75, 0.26, 4.14], [4.24, 6.33, 3.42], [13.38, 5.67, 0.9], [9.49, 7.75, 4.53], [3.86, 12.59, 10.41], [13.92, 13.88, 11.97], [0.09, 0.54, 7.94], [1.92, 0.92, 12.66], [1.26, 8.97, 4.76], [5.55, 9.7, 5.72], [11.81, 0.88, 3.85], [7.34, 3.71, 12.25], [13.32, 13.87, 2.13], [13.94, 11.46, 11.32], [4.84, 12.88, 13.84], [5.08, 12.26, 4.72], [5.94, 1.59, 10.81], [1.13, 3.17, 13.16], [2.35, 10.87, 11.64], [1.04, 8.84, 9.43], [9.74, 4.23, 2.56]], "Se": [[12.6, 8.49, 4.78], [6.47, 1.6, 8.48], [10.96, 12.02, 6.08], [12.92, 2.94, 13.85], [6.81, 2.06, 0.27], [0.11, 6.92, 8.03], [3.91, 12.16, 8.07], [6.62, 5.76, 2.07], [10.76, 8.94, 8.42], [7.67, 10.44, 8.0], [10.45, 5.8, 7.01], [9.42, 0.47, 3.24], [7.67, 5.2, 9.64], [5.01, 5.24, 12.51], [12.12, 11.67, 2.19], [9.35, 1.87, 11.59], [9.08, 5.79, 13.24], [13.14, 1.42, 10.27], [6.14, 8.77, 13.71], [7.01, 13.41, 5.89], [13.39, 8.42, 11.71]], "Te": [[11.28, 5.35, 10.72], [2.63, 1.16, 6.35], [6.07, 6.9, 6.3], [8.99, 12.64, 13.8], [10.16, 12.5, 10.08], [4.0, 9.04, 3.53], [2.72, 9.02, 7.15], [7.74, 9.8, 4.06], [1.28, 5.08, 11.31], [13.94, 3.38, 7.38], [6.12, 12.32, 2.1], [3.13, 1.09, 10.35], [6.49, 12.96, 10.8], [9.47, 9.28, 12.03], [11.91, 3.56, 3.92], [1.2, 2.73, 2.68], [9.96, 8.25, 1.84], [0.6, 8.0, 1.27], [0.93, 11.67, 4.98], [10.02, 1.66, 7.39], [5.21, 2.82, 3.86], [2.78, 11.11, 0.2], [1.9, 5.7, 5.01], [3.84, 4.66, 8.7], [5.31, 8.64, 10.0], [0.08, 11.68, 8.62]]}}, "density": {"method": "The volume that VASP's r²SCAN+rVV10 gave after the learned potential's quench.", "known_error": "It was about 4% under the measured density in 32 chalcogenide glasses and films.", "g_per_cm3": 5.21}, "thermal_conductivity": {"method": "Calculated by the harmonic theory of Allen and Feldman, in r²SCAN+rVV10 without spin, by our plane-wave PAW DFT code. That relaxed the cell's atoms again at its volume, to 0.003 eV/Å, and found its force constants by perturbation theory, at 420 eV and Γ. They were interpolated to 4×4×4 wavevectors. The long-ranged forces of the Born charges are left out in this cell, and the levels there are smeared by 0.05 eV. A mode's diffusivity sums its couplings to the others by the heat flux, and we gave that sum's delta function a Gaussian's standard deviation of 0.41 meV, which is four spacings of the lower half of the modes. The modes have Bose–Einstein statistics, and the structure is frozen at every temperature. Anharmonicity, the long free paths of sound waves, any electrons' heat and a film's interfaces are left out.", "known_error": "It usually reads low, and it failed its check on changes. For about 35 chalcogenide glasses and films at room temperature, it gave a median of about 0.75 of the measured value, and 0.6 to 1.15 for eight in ten. Most bulk selenides read about 0.7, as did Ge₂Sb₂Te₅, the best-measured film, while one laboratory's films and two Te-rich glasses mostly read high. It followed the changes among bulk Ge–Ga–Se glasses, but among like tellurides it did worse than assuming none. Other temperatures are unchecked, and many such glasses soften or crystallise below 600 K.", "at_300_k_w_per_m_k": 0.203, "along_x_y_and_z_at_300_k_w_per_m_k": [0.187, 0.202, 0.22], "by_temperature_w_per_m_k": {"100 K": 0.182, "150 K": 0.194, "200 K": 0.199, "250 K": 0.202, "300 K": 0.203, "400 K": 0.205, "500 K": 0.206, "600 K": 0.206}, "notes_on_the_results": {"cautions": ["Its response to a field was very uneven, or off by over 10% by the program's estimate, so it was run again without the field."]}}, "run_times": ["r²SCAN+rVV10 relaxation, perturbation theory with a field and Allen–Feldman sums in our DFT code (100 atoms): 3,726 s on 16 vCPUs (AMD EPYC).", "r²SCAN+rVV10 relaxation, perturbation theory and Allen–Feldman sums in our DFT code (100 atoms): 3,326 s on 16 vCPUs (AMD EPYC)."]}